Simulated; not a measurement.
{"formula": "Ca2Ni2Zn15", "space_group": "R-3m", "property": "plasma frequency and Fermi velocity", "method": {"name": "r²SCAN", "program": "The DFT code and BoltzTraP2 26.3.1", "known_error": "In our tests on 28 metals, its plasma frequencies missed the measured ones by 13% in the median and were mostly too high, most of all in the magnets Fe and FeSn, at 1.7 and 2.6 times the measured."}, "notes": ["BoltzTraP2 interpolated the bands from 4879 irreducible k-points. The sums over the Fermi surface are at 300 K, without spin–orbit coupling. The plasma frequency is Drude's, unscreened. All electrons are taken to have one mean free path λ, which isn't calculated. Correlations that make electrons heavier are left out."], "values": {"plasma_frequency_eV": 4.08, "rms_fermi_velocity_1e5_m_per_s": 5.71, "resistivity_times_mean_free_path_1e-16_ohm_m2": 18.0, "lowest_plasma_frequency_eV": 3.78, "highest_plasma_frequency_eV": 4.63, "resistivity_times_mean_free_path_along_best_axis_1e-16_ohm_m2": 14.9, "resistivity_times_mean_free_path_along_worst_axis_1e-16_ohm_m2": 20.1}, "structure": {"cell": {"a": 8.843, "c": 12.857}, "sites": [["Ca", "6c", 0, 0, 0.3363], ["Ni", "6c", 0, 0, 0.098], ["Zn", "9d", 0.5, 0, 0.5], ["Zn", "18f", 0.2839, 0, 0], ["Zn", "18h", 0.1651, 0.8349, 0.1807]], "relaxed_in": "r²SCAN", "starting_structure": "a calculated one from the Alexandria database"}, "ground_state": {"method": "r²SCAN", "program": "dft", "energy_above_hull_meV_per_atom": 62, "magnetic_order": "none"}, "notes_on_the_results": {"notes": ["The plasma frequency is 3.78 eV in the ab plane and 4.63 along c, with a root mean square of 4.08. On their own k-mesh, these sums have 0.30 states per eV and atom at the Fermi level.", "The resistivity times λ is 20.1 × 10⁻¹⁶ Ω m² in the ab plane and 14.9 along c, with a harmonic mean of 18.0."]}, "run_times": {"this_property": ["r²SCAN single point with band energies, 15 runs (19 atoms, 175 k-points): from 14 s (bands at 44 k-points) to 3.0 min (bands at 1,219 k-points) on 16 vCPUs (Intel Xeon), summing to 20 min.", "BoltzTraP2, band interpolation and Boltzmann transport, 5 runs (19 atoms, 9 bands): from 4 s (44 irreducible k-points) to 21 s (1,794 irreducible k-points) on 4 vCPUs (AMD EPYC), summing to 45 s.", "BoltzTraP2, band interpolation and Boltzmann transport (19 atoms, 9 bands, 4,879 irreducible k-points): 89 s on 32 vCPUs (Intel Xeon).", "Together these used 6.2 vCPU-hours."]}}